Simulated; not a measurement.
{"formula": "BaCaCdBi2", "space_group": "Cmc2_1", "property": "band gap", "method": {"name": "HSE06, without phonons or spin–orbit coupling, but for the values that name the coupling", "program": "dft", "known_error": "In our tests on 56 compounds of Tl, Pb or Bi, HSE06 without spin–orbit coupling missed the measured gap by 0.5 eV on average, and was usually too wide."}, "notes": ["The change that spin–orbit coupling makes to the gap is from HSE06 made self-consistent with it.", "In our tests on 16 gaps under 4 eV, HSE06 with the coupling was 0.2 eV narrower than measured on average, and it can be 1 eV narrower in an ionic crystal."], "caution": "Some of these results are doubtful; see the notes after them.", "structure": {"cell": {"a": 4.834, "b": 18.937, "c": 7.513}, "sites": [["Ba", "4a", 0, 0.1981, 0], ["Ca", "4a", 0, 0.0186, 0.3079], ["Cd", "4a", 0, 0.406, 0.1375], ["Bi", "4a", 0, 0.1672, 0.516], ["Bi", "4a", 0, 0.4391, 0.5305]], "relaxed_in": "r²SCAN+rVV10", "starting_structure": "a calculated one, made by putting other elements into a structure from the Materials Project or the Crystallography Open Database and relaxing it with the learned potential PET-OMat"}, "values": {"band_gap_eV": 0.53, "gap_type": "direct", "valence_top_at": "Γ", "conduction_bottom_at": "Γ", "least_direct_gap_eV": 0.53, "band_gap_with_spin_orbit_eV": 0.0}, "ground_state": {"method": "r²SCAN+rVV10", "program": "dft", "energy_above_hull_meV_per_atom": 0, "band_gap_eV": 0.42, "band_gap_with_spin_orbit_eV": 0.0, "magnetic_order": "none"}, "notes_on_the_results": {"notes": ["With the coupling, any gap is under 0.05 eV."]}, "run_times": {"this_property": ["HSE06 single point with band energies, 2 runs (10 atoms): 25 s (36 k-points, bands at 2 k-points) and 28 s (48 k-points, bands at 1 k-point) on 16 vCPUs (AMD EPYC).", "HSE06+SOC single point (10 atoms, 36 k-points): 3.1 min on 16 vCPUs (AMD EPYC).", "HSE06+SOC single point with band energies, 2 runs (10 atoms, 36 k-points, bands at 5 k-points): 3.9 to 4.5 min each on 32 vCPUs (Intel Xeon).", "Together these used 5.5 vCPU-hours."]}}